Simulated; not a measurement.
{"formula": "MgSnO3", "space_group": "I4/mcm", "property": "electric field gradients and quadrupole couplings", "method": {"name": "r²SCAN", "program": "dft", "known_error": "In our tests on 74 crystals, 83 quadrupole couplings of various elements lay typically 10% from the measured ones, and within 25% four times in five, though small ones can be far off."}, "notes": ["The gradients are for atoms at rest. Vzz is the tensor's principal value of largest size. A coupling is the size of eQVzz/h, for the isotope's tabulated quadrupole moment Q (Stone, IAEA, INDC(NDS)-0833, 2021). A site's number counts its element's sites in the structure's order.", "Spin–orbit coupling is left out, which can move the gradients at and beside Sn. In our tests it moved some heavy elements' by next to nothing, and Bi's in Bi₂Se₃ by over half.", "The remaining notes are on the crystal's structure and ground state.", "The gap of an oxide of Zn, Cd, In or tetravalent Sn in r²SCAN is often half the real one."], "values": {"sites": {"Mg": {"Vzz_1e21_V_per_m2": -2.33, "asymmetry": 0.0, "Vzz_axis": "along c", "isotope": "25Mg", "quadrupole_coupling_size_MHz": 11.2, "highest_NQR_line_MHz": 3.36}, "Sn": {"Vzz_1e21_V_per_m2": -5.97, "asymmetry": 0.0}, "O1": {"Vzz_1e21_V_per_m2": 7.07, "asymmetry": 0.0, "isotope": "17O", "quadrupole_coupling_size_MHz": 4.38, "highest_NQR_line_MHz": 1.31}, "O2": {"Vzz_1e21_V_per_m2": 6.4, "asymmetry": 0.68, "isotope": "17O", "quadrupole_coupling_size_MHz": 3.96, "highest_NQR_line_MHz": 1.1}}}, "structure": {"cell": {"a": 5.491, "c": 7.815}, "sites": [["Mg", "4b", 0, 0.5, 0.25], ["Sn", "4c", 0, 0, 0], ["O", "4a", 0, 0, 0.25], ["O", "8h", 0.1615, 0.6615, 0]], "relaxed_in": "r²SCAN", "starting_structure": "a guess, made by putting other elements into another crystal's structure, and relaxing or resizing it with learned potentials"}, "ground_state": {"method": "r²SCAN", "program": "dft", "energy_above_hull_meV_per_atom": 369, "magnetic_order": "none"}, "notes_on_the_results": {"notes": ["The remaining notes are on the crystal's structure and ground state.", "Another structure of this formula, one from the Materials Project in space group R-3, lies 360 meV per atom below the crystal."]}, "run_times": {"this_property": ["r²SCAN single point with electric field gradients (10 atoms, 7×7×7 k-mesh): 6 s on 4 vCPUs (AMD EPYC)."]}}